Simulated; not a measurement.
{"formula": "Y3Pd8Ag", "space_group": "R3m", "property": "optical response and colour of a metal", "method": {"name": "r²SCAN", "program": "dft", "known_error": "In our tests on 21 metals, its reflectance near 633 nm missed the measured one by 4 percentage points in the median, but by 19 to 28 in copper, TiN and AuAl₂, and in an earlier test by 38 in VN."}, "notes": ["The spectrum is that of independent particles, without local fields or spin–orbit coupling. The free electrons' damping isn't calculated, but taken as 0.1 eV. The transitions between bands are smeared by 0.1 eV, and their lifetimes, which would smooth peaks and dips, are left out.", "A reflectance is a flat surface's at normal incidence, and the colour is that of its mirror reflection in daylight. They and ε are means over polarisations. The film is free-standing and has that mean ε, and the sunlight is AM1.5G. The sphere is far smaller than the wavelength, and a value for a range is a mean over photon energy. The dip is the lowest clear local minimum from 390 to 750 nm, and its place is only rough.", "The lowest plasmon is taken as the first energy at which ε₁ rises through zero with an ε₂ under 2, or under 5 if that zero is sharp. The strongest peak of energy loss can lie far higher. Over 8 eV ε₁ often grazes zero, so the plasmon can be many eV wide, and another zero could have counted. Its energy hasn't been tested against measurement."], "values": {"unscreened_plasma_energy_of_free_electrons_eV": 3.3, "least_unscreened_plasma_energy_over_polarisations_eV": 3.07, "polarisation_of_plasmon_and_onset": "across c", "lowest_plasmon_eV": 9.15, "interband_onset_eV": null, "reflectance_percent": {"450 nm": 56, "550 nm": 58, "633 nm": 54, "650 nm": 53}, "permittivity_at_633_nm": {"ε1": 1.8, "ε2": 22}, "dip_in_reflectance": {"wavelength_nm": 700, "reflectance_percent": 51}, "interband_ε2": {"0.5 eV": 79, "0.75 eV": 63, "1 eV": 37, "1.25 eV": 30, "1.5 eV": 21, "2 eV": 22, "3 eV": 11, "5 eV": 6.9}, "colour_CIELAB": {"L*": 80, "a*": -4, "b*": 1, "C*": 4}, "sunlight_absorbed_by_an_opaque_piece_percent": 40, "daylight_through_a_10_nm_film_percent": 21, "width_of_hyperbolic_range_eV": 0.0, "absorption_of_a_small_sphere_in_water_um2_per_um3": {"400 to 700 nm": 16, "700 to 1350 nm": 5.8}, "mean_interband_ε2_from_800_to_2500_nm": 45}, "structure": {"cell": {"a": 5.352, "c": 26.372}, "sites": [["Y", "3a", 0, 0, 0], ["Y", "3a", 0, 0, 0.1311], ["Y", "3a", 0, 0, 0.5208], ["Pd", "3a", 0, 0, 0.321], ["Pd", "3a", 0, 0, 0.8209], ["Pd", "9b", 0.1664, 0.8336, 0.405], ["Pd", "9b", 0.1682, 0.8318, 0.9037], ["Ag", "3a", 0, 0, 0.6393]], "relaxed_in": "r²SCAN", "starting_structure": "a guess, made by putting other elements into a known structure and scaling its cell"}, "ground_state": {"method": "r²SCAN", "program": "dft", "energy_above_hull_meV_per_atom": 126, "magnetic_order": "none"}, "notes_on_the_results": {"notes": ["The free electrons' plasma energy is 3.30 eV (3.4 across c and 3.1 along c). The plasmon is given for light polarised across c, where the crystal conducts best. That polarisation's ε₁ first rises through zero at 1.67 eV, but with an ε₂ of 19 that is too damped to count as a plasmon. The lowest zero that is sharp, or has little loss, is the plasmon at 9.15 eV.", "For light polarised across c, the ε₂ of the transitions between bands is already over 1 at 0.3 eV, the lowest energy that is looked at, so no onset is given. A clear window, in which it stays under 1 just above the plasmon, is looked for only where the plasmon lies under 5 eV.", "The absorption of a small sphere of it in water has no strong, clear peak between 0.5 and 5 eV, but rises to 70 μm² per μm³ by 5 eV. The sphere's plasmon needs ε₁ near −3.5 and a small ε₂.", "From 0.3 eV, the lowest energy that is looked at, to 0.58 eV, ε₁ is negative for one polarisation and positive for another, and that is the widest of several such stretches. But to count as hyperbolic it has to be larger in size than ε₂ in both, and no such range is 0.05 eV wide. Within that stretch it comes nearest at 0.48 eV, where ε is −9.1 + 78i across c and 9.8 + 107i along c."]}, "run_times": {"this_property": ["r²SCAN single point with independent-particle optics (12 atoms, 256 k-points, 218 bands, k·p interpolation between the k-points): 2.0 min on 4 vCPUs (AMD EPYC)."]}}